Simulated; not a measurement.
{"formula": "Sr3SbBr3", "space_group": "Pm-3m", "property": "relaxed structure and formation energy", "method": {"name": "r²SCAN+rVV10", "program": "dft"}, "notes": ["A learned potential took the relaxation's first steps, and DFT finished it. No distortion of lower symmetry was looked for, except any that an order of spins or orbitals brings, so the crystal may be unstable against one.", "The values with spin–orbit coupling rest on a further run, with no atom moved. All the others leave it out.", "The hull is built from a list of measured and predicted phases of these elements, in the same method. Most of those were relaxed by a learned potential and then loosely by DFT, which in a few left the potential's cell as it was.", "Our list of phases has no other structure of this formula, so none was compared.", "The gap in r²SCAN+rVV10 is typically 20 to 30% too narrow, by our tests.", "With spin–orbit coupling a gap in r²SCAN+rVV10 is usually too narrow, so it needn't be nearer the real one than the gap without."], "values": {"formation_energy_eV_per_atom": -2.02, "energy_above_hull_meV_per_atom": 17, "cohesive_energy_eV_per_atom": 3.89, "band_gap_eV": 1.83, "gap_is_direct": true, "least_direct_gap_eV": 1.83, "density_g_per_cm3": 3.98, "volume_Å3_per_atom": 37.26, "magnetic_order": "none", "formation_energy_with_spin_orbit_eV_per_atom": -2.017, "band_gap_with_spin_orbit_eV": 1.67, "least_direct_gap_with_spin_orbit_eV": 1.67, "dimensions_of_bonding": 3, "is_polar": false, "nearest_neighbours_Å": {"Sr–Br": 3.19, "Sr–Sb": 3.19}, "neighbours": {"Sr": "2 Sb at 3.19 Å and 4 Br at 3.19 Å", "Sb": "6 Sr at 3.19 Å [octahedron]", "Br": "4 Sr at 3.19 Å"}, "lowest_mixture_of_other_formulas": [{"formula": "SrBr2", "space_group": "P4/n", "share_of_atoms": 0.571, "formation_energy_eV_per_atom": -2.424, "structure_is_from": "the Materials Project"}, {"formula": "Sr5Sb3Br", "space_group": "P6_3/mcm", "share_of_atoms": 0.429, "formation_energy_eV_per_atom": -1.519, "structure_is_by_analogy": true}], "energy_above_that_mixture_meV_per_atom": 17}, "structure": {"cell": {"a": 6.389}, "sites": [["Sr", "3c", 0, 0.5, 0.5], ["Sb", "1b", 0.5, 0.5, 0.5], ["Br", "3d", 0.5, 0, 0]], "relaxed_in": "r²SCAN+rVV10", "before_relaxation": {"source": "a calculated one, made by putting other elements into a structure from the Materials Project or the Crystallography Open Database and relaxing it with the learned potential PET-OMat", "space_group": "Pm-3m", "cell": {"a": 6.457}, "sites": [["Sr", "3c", 0, 0.5, 0.5], ["Sb", "1b", 0.5, 0.5, 0.5], ["Br", "3d", 0.5, 0, 0]]}}, "notes_on_the_results": {"notes": ["Through its 4 Br, Sr shares corners with 12 Sr (Sr–Br–Sr 90 to 180°). That count leaves out Sb.", "The formation energy is relative to fcc Sr (ferromagnetic in r²SCAN+rVV10, unlike the real metal; the moments lower that metal by about 8 meV per Sr atom), rhombohedral Sb and solid Br₂.", "The relaxed crystal is itself among the listed phases, one from Alexandria.", "No moments survive from a start with parallel spins.", "The band gap is direct, at Γ."], "on_the_method": {"known_error": "On compounds with a large volume per atom in our tests, it missed measured formation enthalpies by 0.06 eV per atom and volumes by 1.7% on average. Its competing phases and elements may have used any of our builds. Put on one zero, their energies agreed within 0.13 meV per atom in nine of ten, but about one magnetic run in fifty ended in another state."}}, "run_times": {"relaxation_and_ground_state": ["The learned potential PET-MAD, first guess at the structure, which DFT may not use (7 atoms): 11 s on 4 vCPUs (AMD EPYC).", "r²SCAN+rVV10 single point, 2 runs (7 atoms): 3 s (3×3×3 k-mesh) and 10 s (32 k-points, spin-polarised) on 4 vCPUs.", "r²SCAN+rVV10 relaxation (7 atoms, 32 k-points, 4 steps): 6 s on 4 vCPUs (AMD EPYC).", "r²SCAN+rVV10 relaxation (7 atoms, 128 k-points, 3 steps): 4 s on 16 vCPUs (AMD EPYC).", "r²SCAN+rVV10 single point with band energies, 2 runs (7 atoms, 32 k-points): 5 s (bands at 2 k-points) and 6 s (bands at 19 k-points) on 4 vCPUs.", "r²SCAN+rVV10+SOC single point with band energies (7 atoms, 3×3×3 k-mesh, bands at 6 k-points): 13 s on 4 vCPUs (Intel Xeon Platinum 8488C).", "r²SCAN+rVV10+SOC single point with band energies (7 atoms, 3×3×3 k-mesh, with a search for the band edges over many further k-points): 3 s on one H100 GPU.", "Together these used 4.7 vCPU-minutes and 3 s of an H100."]}}